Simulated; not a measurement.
{"formula": "Na2C2O4N8·3H2O", "space_group": "C2", "property": "orbital make-up of the electronic states", "method": {"name": "r²SCAN, with Löwdin's projections of the states", "program": "our DFT code", "known_error": "In our tests on 61 crystals, our DFT code and VASP agreed within 0.05 eV on a centre and 1 point on a share nine times in ten, but another choice of orbitals often changes a share by 10 to 60% of itself, and typically moves a centre by 0.1 eV, or by 0.3 for an early metal's d and 0.7 for a metal's p."}, "notes": ["Our DFT code projects the states on free atoms' orbitals, made orthogonal by Löwdin's method, and our own script averages over energy, so counts and shares are approximate.", "A shell's centre is the mean energy of the middle 80% of its filled states, over all its element's atoms, and its marks are the means around their 10% and 90% points. Its count includes its share of the bonds, so a formally empty shell has one too.", "Energies are from the valence-band top, and states are counted down to −12 eV. A shell may have gaps between its marks, so its centre is a mean and needn't be a level. Weight in a distant band can pull a mark far out, and the centre too.", "The shares of the highest filled and the lowest empty state are means over any states that are degenerate with them. Those within 0.3 eV can differ, since a flatter band nearby can outweigh that state.", "The rest of the states lies in shells that aren't named, such as most elements' outer s, or in no orbital, as between the atoms. Most metals' empty p shells aren't projected on, so their neighbours' counts and shares take in part of that weight.", "The remaining notes are on the crystal's structure and ground state.", "The gap in r²SCAN is typically 20 to 30% too narrow, by our tests."], "caution": "Some of these results are doubtful; see the notes after them.", "values": {"filled_shells": {"C 2p": {"electrons_per_atom": 2.0, "centre_eV": -6.99, "lower_mark_eV": -11.1, "upper_mark_eV": -1.7}, "O 2p": {"electrons_per_atom": 4.7, "centre_eV": -3.9, "lower_mark_eV": -8.4, "upper_mark_eV": -1.5}, "N 2p": {"electrons_per_atom": 2.9, "centre_eV": -5.01, "lower_mark_eV": -9.7, "upper_mark_eV": -0.8}, "H 1s": {"electrons_per_atom": 0.4, "centre_eV": -7.44, "lower_mark_eV": -8.9, "upper_mark_eV": -4.3}}, "shares_within_0.3_eV_of_the_valence_band_top_percent": {"N 2p": 68, "O 2p": 11, "C 2p": 6, "the rest": 15}, "shares_within_0.3_eV_of_the_conduction_band_bottom_percent": {"N 2p": 96, "O 2p": 1, "the rest": 3}, "shares_of_the_highest_filled_state_percent": {"N 2p": 70, "O 2p": 9, "C 2p": 6, "the rest": 16}, "shares_of_the_lowest_empty_state_percent": {"N 2p": 95, "O 2p": 2, "the rest": 3}}, "structure": {"cell": {"a": 8.803, "b": 12.433, "c": 6.102, "beta": 129.2}, "sites": [["Na", "4c", 0.2286, 0, 0.5855], ["C", "4c", 0.1064, 0.2753, 0.4206], ["O", "2a", 0, 0.5868, 0], ["O", "4c", 0.0937, 0.9613, 0.8202], ["O", "4c", 0.1599, 0.7394, 0.8611], ["O", "4c", 0.2474, 0.1152, 0.2826], ["N", "4c", 0.0524, 0.3721, 0.4602], ["N", "4c", 0.0564, 0.1808, 0.4633], ["N", "4c", 0.2097, 0.2928, 0.3265], ["N", "4c", 0.2353, 0.7123, 0.7481], ["H", "4c", 0.0571, 0.6347, 0.9425], ["H", "4c", 0.1342, 0.8866, 0.8726], ["H", "4c", 0.1565, 1.0028, 0.9919]], "relaxed_in": "r²SCAN", "starting_structure": "a measured one from the Crystallography Open Database"}, "ground_state": {"method": "r²SCAN", "program": "our DFT code", "energy_above_hull_meV_per_atom": 477, "magnetic_order": "none"}, "notes_on_the_results": {"notes": ["What a shell has below the lowest energy that is counted, as in the 2s bands of N, O and F, is left out, so its count can be short. That limit may run through a band here, so the marks and centres of C 2p may depend on it."]}, "run_times": {"this_property": ["Our DFT code, r²SCAN single point with density of states (25 atoms, 5×5×5 k-mesh, 10×10×10 k-mesh for the density of states): 58 s on 16 vCPUs (AMD EPYC)."]}}